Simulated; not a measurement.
{"formula": "Cs6TiS4", "space_group": "P6_3mc", "property": "Bader charges", "method": {"name": "r²SCAN+rVV10, with Bader's analysis of the density", "program": "our DFT code", "known_error": "In our tests on over 100 crystals, our DFT code's and VASP's mean charges of an element differed by 0.01 e in the median, and by about 0.3 e at most, in perchlorates, where our DFT code's match a calculation with all the electrons."}, "notes": ["Sites are numbered by element in the order of the structure's list, and are given only where an element's atoms differ by 0.05 e or more.", "A Bader charge is not an oxidation state: in a salt it's usually smaller, and in an alloy it also counts how the atoms share the space.", "Our own script averages the atoms' charges, and gives any maximum of the density on a bond between two like atoms of a non-metal or metalloid to those atoms.", "The remaining notes are on the crystal's structure and ground state.", "r²SCAN+rVV10 can choose the wrong magnetic order, or give one to a crystal that really has none."], "caution": "The crystal's structure or ground state is in some doubt; see the notes after the results.", "structure": {"cell": {"a": 10.766, "c": 8.303}, "sites": [["Cs", "6c", 0.1369, 0.8631, 0], ["Cs", "6c", 0.4671, 0.5329, 0.3064], ["Ti", "2b", "1/3", "2/3", 0.7069], ["S", "2b", "1/3", "2/3", 0.9936], ["S", "6c", 0.2127, 0.7873, 0.6125]], "relaxed_in": "r²SCAN+rVV10", "starting_structure": "a calculated one from the Alexandria database"}, "values": {"mean_charges_e": {"Cs": 0.7, "Ti": 1.62, "S": -1.39}, "charges_of_unlike_sites_e": {"Cs1": 0.64, "Cs2": 0.75}, "mean_basin_volumes_Å3": {"Cs": 40.9, "Ti": 11.6, "S": 37.4}, "electrons_outside_the_atoms_per_formula_unit": 0.25}, "ground_state": {"method": "r²SCAN+rVV10", "program": "our DFT code", "energy_above_hull_meV_per_atom": 32, "magnetic_order": "antiferromagnetic"}, "notes_on_the_results": {"notes": ["The density has maxima away from the nuclei, whose 0.25 electrons per formula unit belong to no atom.", "The basins leave out 2% of the cell, where the density is under 0.001 electrons per bohr³ or belongs to no atom.", "The remaining notes are on the crystal's structure and ground state.", "A distortion to a lower symmetry strains the crystal by up to 0.4% and shifts atoms by up to 0.07 Å, which is averaged out in the structure that is given.", "Calculated moments can open a gap as narrow as this crystal's in one that is really a metal, as r²SCAN's do in TaSe₂, though a real gap may also be wider."]}, "run_times": {"this_property": ["Our DFT code, r²SCAN+rVV10 single point with Bader charges (44 atoms, 24 k-points, spin-polarised): 5.8 min on 16 vCPUs (AMD EPYC)."]}}